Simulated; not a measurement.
{"material": "amorphous SiO₂/largely crystalline HfO₂ with an oxide layer of 50% Ce and 50% Gd, at 10.9×10¹⁴ cations/cm²", "family": "thinner and thicker dipole layers between amorphous silica and largely crystalline hafnia", "design": {"dopant": "Ce", "codopant": "Gd", "share": 50, "cations": 12}, "added_cations_1e14_per_cm2": {"Ce": 5.44, "Gd": 5.44}, "method": "Learned potentials made this structure. NEP89 quenched the two films, and PET-MAD relaxed them, and then, with every mass set to 25 u, melted the middle of the stack at 5000 K, held it at 3200 K for 4.5 ps, cooled it to 1400 K in 9 ps and then to 100 K, and relaxed it. r²SCAN in VASP at 420 eV (PAW, Γ point, dipole correction) then relaxed it for up to 12 steps, towards 0.12 eV/Å. Atoms tagged 0 stayed where the potentials put them, and those tagged 2 moved as one body. A threshold shift is the vacuum step of a blank, which is the same stack with a layer of HfO₂, less this stack's. The learned potential is poor for open 4f shells, so it melted Y in place of Gd, and only the DFT relaxation tells the two apart. There Gd is trivalent, with its 4f electrons held in the core, so their levels are left out of the gap. Our DFT code has no PAW file of Eu, Gd or Yb with 4f in the core, so VASP calculated these cells. The undoped ones are our DFT code's. The blank's layer has as many cations as this one. What HSE06 adds to the blank is taken from a blank with eight. No cell was tested for whether bonds still join the silica to the hafnia.", "check_against_measurements": "At this dose the method failed its check. With La, Al and Y, mean shifts from the blank were 0.37 V off, where predicting no shift gives 0.29, though the three came out in the measured order. From the stack with no layer, which wasn't the check's zero, they were 0.20 V off. The measured values were interpolated or scaled from other doses, and the other elements and quantities are unchecked at this one. No measured shift was compared for Ce. Measured with Gd alone, in other stacks: about −0.35 V from a cap of unknown dose, though +0.11 V without the gate's silicon overlayer (Caraveo-Frescas et al., Applied Physics Letters, 2012).", "limits": "There is no silicon channel, gate metal or fixed charge, and the layer was put at the interface by hand. The potentials have no explicit long-range electrostatics. PET-MAD's energies favour large dipoles more than r²SCAN's do, so it probably exaggerates differences between layers. The slab's free faces can set its gap. The melt's height is fixed by an assumed volume for each oxide, which the added thickness mostly repeats.", "note": "This is one small glass. Its step scatters from glass to glass by 0.6 to 1.2 V, depending on the layer, so only the mean of many is a prediction. A state's shares are of its weight inside VASP's PAW spheres, and another division would give other shares.", "zero_of_the_shifts": "The blank only adds HfO₂ to HfO₂, which should shift nothing, yet its vacuum step lies 0.41 ± 0.05 V from that of the stack with no layer, for an unknown cause. So the zero of these shifts is unsure by about that much, and those from the blank were mostly more negative than the measured ones.", "threshold_shift_of_all_cells_V": {"mean": -0.702, "standard_error": 0.07, "cells": 125, "mean_from_the_stack_with_no_layer": -0.285}, "r2SCAN": {"vacuum_step_hafnia_less_silica_eV": -0.607, "slab_gap_eV": 1.222, "highest_filled_state_shares": {"Si": 0.0, "O": 0.94, "Hf": 0.05, "Ce": 0.01, "Gd": 0.0}, "lowest_empty_state_shares": {"Si": 0.0, "O": 0.02, "Hf": 0.0, "Ce": 0.98, "Gd": 0.0}, "threshold_shift_V": -1.113, "largest_force_left_eV_per_angstrom": 0.164, "dopants": {"Ce": {"effective_coordination_number": 4.99, "oxygen_bond_angstrom": 2.234, "share_of_its_oxygens_on_Si": 0.25, "share_of_its_oxygens_on_Hf": 0.46}, "Gd": {"effective_coordination_number": 6.14, "oxygen_bond_angstrom": 2.317, "share_of_its_oxygens_on_Si": 0.29, "share_of_its_oxygens_on_Hf": 0.55}}, "Si_O_Si_bridges": 41, "oxygens_on_one_Si": 14, "O_O_bonds": 0}, "structure_from_the_learned_potentials": {"cell_angstrom": [10.5, 10.5, 31.0], "elements": "Si O O Si Si O O O O Si O O O Si O Si O Si O O O O Si O Si Si Si Si O O Si O O O Si Si Si Si O O O O Si O O O Si O O O O O O O O Si O O O O O O O O O Si O Si O Si O Si O O O Hf O O Hf O Hf Hf Hf O O Hf Hf O Hf O O O Hf O Hf O O O O O Hf Hf O O Hf O Hf O O O O O O Hf Hf O O Hf O O O O O Hf O Hf O O O Hf O Hf O O O Hf Hf O O Hf O O O O O O O Ce O Gd Ce Ce Ce O O O O O O Gd Gd Ce O O O Gd O Gd O O Gd O Ce O O O O", "tags": "011110101110101011011100011100110011010010000101001111111101111000100001212211212121211222211211112122212211112111122122121122222212211212112121111111111111111111111111111111111", "positions_angstrom": [[6.169, 8.598, 8.494], [0.99, 10.214, 11.21], [9.768, 3.176, 9.715], [9.916, 9.981, 10.932], [8.35, 4.704, 13.412], [3.147, 6.063, 6.734], [2.952, 5.501, 10.986], [7.966, 6.501, 5.991], [5.488, 8.073, 9.856], [9.491, 0.161, 13.816], [9.988, 1.657, 13.525], [3.481, 0.656, 8.154], [8.273, 6.304, 13.699], [1.668, 5.991, 7.424], [6.386, 8.53, 12.323], [1.436, 3.488, 6.125], [3.567, 9.497, 11.188], [1.483, 8.834, 14.68], [7.749, 8.847, 8.685], [2.377, 8.855, 15.976], [5.066, 1.244, 10.189], [1.626, 7.667, 11.36], [9.06, 3.06, 6.471], [9.16, 4.525, 7.115], [2.323, 1.757, 8.342], [10.066, 4.116, 10.999], [4.29, 5.079, 11.802], [1.679, 6.322, 10.48], [2.502, 4.258, 5.112], [5.231, 5.897, 5.334], [8.652, 7.735, 9.448], [8.69, 4.327, 11.852], [0.892, 1.212, 8.863], [1.892, 6.64, 8.904], [6.284, 7.439, 11.133], [0.328, 3.027, 13.526], [6.396, 6.218, 6.478], [2.102, 9.155, 11.73], [6.425, 4.864, 7.416], [9.197, 1.808, 7.504], [8.232, 0.068, 14.802], [5.918, 7.503, 7.334], [6.14, 3.351, 6.838], [2.119, 2.193, 6.789], [5.834, 2.175, 7.908], [2.921, 2.694, 9.551], [3.899, 4.96, 5.762], [5.704, 6.264, 21.87], [10.445, 3.09, 5.53], [4.702, 3.563, 6.089], [4.931, 6.916, 16.381], [5.457, 1.304, 13.982], [0.268, 5.514, 10.597], [3.545, 1.843, 12.192], [9.822, 4.195, 14.181], [4.009, 2.422, 10.761], [5.471, 6.199, 11.748], [9.22, 0.62, 10.0], [7.493, 2.953, 5.956], [3.995, 4.776, 13.324], [7.726, 6.962, 10.536], [9.802, 8.544, 10.213], [0.216, 0.818, 20.156], [9.209, 6.753, 8.322], [0.376, 6.528, 6.504], [5.028, 0.92, 8.572], [9.198, 9.95, 12.392], [9.854, 1.72, 8.987], [5.696, 10.062, 8.073], [9.309, 6.097, 6.874], [1.32, 4.409, 7.485], [4.5, 5.507, 17.161], [7.319, 10.16, 24.07], [3.832, 1.497, 16.154], [2.066, 2.424, 25.836], [5.57, 3.795, 24.36], [9.019, 6.279, 22.151], [8.926, 3.795, 17.371], [3.821, 6.379, 25.463], [5.492, 1.069, 21.842], [2.069, 3.794, 24.363], [9.171, 9.866, 16.58], [9.069, 9.046, 24.363], [9.939, 1.288, 16.85], [5.572, 5.234, 25.887], [7.213, 2.145, 21.767], [0.201, 7.457, 21.782], [7.318, 7.634, 23.879], [0.321, 6.381, 25.463], [0.316, 7.633, 23.879], [9.069, 7.675, 25.836], [5.572, 8.77, 22.148], [1.904, 10.037, 20.476], [5.571, 10.484, 25.886], [3.174, 1.182, 18.042], [3.52, 8.743, 20.179], [3.614, 5.894, 20.654], [9.104, 3.582, 22.27], [2.066, 7.674, 25.838], [6.913, 1.91, 17.088], [2.068, 9.045, 24.364], [7.321, 6.38, 25.462], [3.814, 7.633, 23.88], [5.18, 9.19, 14.556], [0.32, 1.131, 25.461], [0.319, 10.158, 24.073], [0.312, 2.182, 21.713], [7.393, 3.545, 20.232], [9.018, 1.051, 22.033], [2.3, 9.365, 13.35], [0.316, 2.382, 23.877], [2.047, 10.118, 18.379], [8.78, 10.184, 18.475], [9.128, 4.838, 20.703], [7.341, 7.425, 21.77], [9.069, 10.484, 25.886], [3.813, 2.382, 23.877], [5.528, 4.822, 20.42], [0.321, 4.91, 24.073], [2.07, 10.483, 25.887], [2.017, 3.496, 22.026], [5.567, 2.425, 25.832], [2.038, 2.842, 18.111], [3.956, 7.504, 21.738], [2.072, 5.232, 25.888], [3.82, 1.131, 25.461], [9.067, 2.425, 25.832], [3.82, 4.909, 24.073], [5.567, 7.675, 25.834], [9.07, 3.796, 24.361], [9.681, 7.994, 16.984], [7.32, 1.132, 25.459], [3.819, 10.158, 24.073], [0.647, 3.395, 11.994], [5.482, 7.94, 18.857], [5.569, 9.046, 24.362], [3.771, 2.21, 21.683], [7.315, 2.385, 23.876], [5.563, 3.595, 22.185], [9.07, 10.078, 20.57], [9.071, 5.234, 25.886], [9.084, 8.8, 22.257], [7.32, 4.911, 24.071], [4.085, 3.434, 20.048], [7.569, 6.084, 20.06], [4.845, 3.785, 10.971], [0.78, 7.426, 14.365], [5.794, 0.358, 16.005], [1.564, 2.946, 14.544], [6.921, 4.016, 16.354], [8.65, 2.035, 18.511], [6.386, 7.444, 14.683], [7.234, 7.4, 18.167], [0.453, 5.92, 20.509], [7.175, 8.986, 16.474], [0.135, 9.893, 14.78], [2.04, 8.453, 22.197], [7.176, 3.952, 14.185], [4.802, 10.3, 17.913], [5.536, 10.028, 20.138], [2.112, 4.595, 19.63], [9.963, 6.342, 15.656], [3.586, 0.909, 20.045], [3.157, 5.912, 17.959], [7.568, 6.208, 16.25], [0.574, 3.156, 16.587], [7.511, 8.727, 20.242], [3.841, 2.916, 14.346], [0.225, 8.778, 20.292], [0.698, 5.286, 16.776], [3.44, 8.281, 17.796], [10.387, 3.38, 20.008], [4.932, 10.337, 12.567], [2.013, 0.919, 21.992], [5.733, 5.155, 18.249], [4.626, 4.267, 16.117], [7.391, 0.901, 20.113]]}, "structure_after_r2SCAN": {"cell_angstrom": [10.5, 10.5, 31.0], "elements": "Si O O Si Si O O O O Si O O O Si O Si O Si O O O O Si O Si Si Si Si O O Si O O O Si Si Si Si O O O O Si O O O Si O O O O O O O O Si O O O O O O O O O Si O Si O Si O Si O O O Hf O O Hf O Hf Hf Hf O O Hf Hf O Hf O O O Hf O Hf O O O O O Hf Hf O O Hf O Hf O O O O O O Hf Hf O O Hf O O O O O Hf O Hf O O O Hf O Hf O O O Hf Hf O O Hf O O O O O O O Ce O Gd Ce Ce Ce O O O O O O Gd Gd Ce O O O Gd O Gd O O Gd O Ce O O O O", "tags": "011110101110101011011100011100110011010010000101001111111101111000100001212211212121211222211211112122212211112111122122121122222212211212112121111111111111111111111111111111111", "positions_angstrom": [[6.169, 8.598, 8.494], [0.991, 10.237, 11.22], [9.762, 3.199, 9.659], [9.923, 9.986, 10.922], [8.312, 4.681, 13.344], [3.147, 6.063, 6.734], [3.0, 5.542, 10.998], [7.966, 6.501, 5.991], [5.512, 8.058, 9.866], [9.439, 0.049, 13.828], [9.88, 1.583, 13.612], [3.481, 0.656, 8.154], [8.247, 6.271, 13.683], [1.668, 5.991, 7.424], [6.432, 8.504, 12.321], [1.436, 3.488, 6.125], [3.568, 9.496, 11.184], [1.454, 8.729, 14.652], [7.749, 8.847, 8.685], [2.373, 8.767, 15.933], [5.074, 1.237, 10.184], [1.605, 7.683, 11.328], [9.06, 3.06, 6.471], [9.16, 4.525, 7.115], [2.323, 1.757, 8.342], [10.06, 4.097, 10.965], [4.312, 5.064, 11.823], [1.706, 6.324, 10.483], [2.502, 4.258, 5.112], [5.231, 5.897, 5.334], [8.666, 7.744, 9.442], [8.671, 4.34, 11.786], [0.892, 1.212, 8.863], [1.892, 6.64, 8.904], [6.314, 7.413, 11.136], [0.246, 2.932, 13.491], [6.396, 6.218, 6.478], [2.097, 9.157, 11.721], [6.425, 4.864, 7.416], [9.197, 1.808, 7.504], [8.167, -0.107, 14.791], [5.918, 7.503, 7.334], [6.14, 3.351, 6.838], [2.119, 2.193, 6.789], [5.834, 2.175, 7.908], [2.93, 2.692, 9.552], [3.899, 4.96, 5.762], [5.542, 5.995, 21.783], [10.445, 3.09, 5.53], [4.702, 3.563, 6.089], [4.888, 6.671, 16.323], [5.42, 1.197, 14.04], [0.323, 5.476, 10.628], [3.552, 1.797, 12.179], [9.76, 4.13, 14.117], [4.016, 2.405, 10.761], [5.512, 6.174, 11.779], [9.217, 0.645, 10.023], [7.493, 2.953, 5.956], [3.993, 4.736, 13.335], [7.76, 6.958, 10.538], [9.829, 8.57, 10.16], [0.015, 0.541, 20.126], [9.209, 6.753, 8.322], [0.376, 6.528, 6.504], [5.028, 0.92, 8.572], [9.184, 9.905, 12.368], [9.854, 1.72, 8.987], [5.696, 10.062, 8.073], [9.309, 6.097, 6.874], [1.32, 4.409, 7.485], [4.444, 5.284, 17.141], [7.122, 9.865, 24.029], [3.714, 1.301, 16.163], [1.868, 2.129, 25.794], [5.372, 3.5, 24.319], [8.836, 6.002, 22.157], [8.829, 3.52, 17.344], [3.624, 6.084, 25.422], [5.304, 0.823, 21.818], [1.872, 3.499, 24.321], [9.066, 9.67, 16.569], [8.871, 8.751, 24.322], [9.854, 1.015, 16.915], [5.375, 4.939, 25.845], [7.031, 1.887, 21.749], [0.008, 7.193, 21.764], [7.12, 7.339, 23.837], [0.124, 6.086, 25.422], [0.119, 7.338, 23.837], [8.872, 7.38, 25.795], [5.379, 8.471, 22.123], [1.712, 9.762, 20.451], [5.374, 10.189, 25.844], [3.005, 0.899, 18.032], [3.332, 8.466, 20.162], [3.435, 5.618, 20.636], [8.912, 3.294, 22.246], [1.869, 7.379, 25.797], [6.814, 1.67, 17.071], [1.871, 8.75, 24.323], [7.124, 6.085, 25.421], [3.617, 7.338, 23.838], [5.126, 9.054, 14.481], [0.122, 0.836, 25.419], [0.122, 9.863, 24.031], [0.124, 1.895, 21.694], [7.21, 3.313, 20.233], [8.832, 0.779, 21.997], [2.261, 9.311, 13.34], [0.118, 2.087, 23.835], [1.866, 9.849, 18.373], [8.531, 9.872, 18.433], [8.952, 4.584, 20.715], [7.173, 7.146, 21.749], [8.872, 10.189, 25.845], [3.615, 2.087, 23.836], [5.345, 4.528, 20.396], [0.124, 4.615, 24.032], [1.873, 10.188, 25.846], [1.83, 3.208, 21.996], [5.369, 2.13, 25.79], [1.88, 2.555, 18.107], [3.772, 7.223, 21.714], [1.875, 4.937, 25.846], [3.622, 0.836, 25.42], [8.869, 2.13, 25.791], [3.622, 4.614, 24.032], [5.37, 7.38, 25.793], [8.872, 3.501, 24.319], [9.71, 7.857, 16.904], [7.123, 0.837, 25.418], [3.621, 9.863, 24.032], [0.566, 3.262, 11.955], [5.345, 7.686, 18.809], [5.371, 8.751, 24.321], [3.575, 1.94, 21.658], [7.117, 2.09, 23.834], [5.369, 3.329, 22.154], [8.884, 9.807, 20.551], [8.873, 4.939, 25.845], [8.896, 8.524, 22.223], [7.123, 4.616, 24.029], [3.918, 3.163, 20.019], [7.488, 5.866, 20.014], [4.851, 3.769, 10.98], [0.793, 7.289, 14.356], [5.64, 0.143, 16.032], [1.492, 2.852, 14.494], [6.879, 3.79, 16.273], [8.523, 1.791, 18.544], [6.353, 7.293, 14.695], [7.148, 7.187, 18.187], [0.26, 5.653, 20.514], [7.087, 8.702, 16.349], [0.09, 9.762, 14.751], [1.848, 8.176, 22.161], [7.115, 3.924, 14.076], [4.629, 10.053, 17.911], [5.366, 9.769, 20.137], [1.922, 4.353, 19.57], [9.973, 6.187, 15.64], [3.375, 0.653, 20.025], [3.075, 5.661, 17.899], [7.566, 6.018, 16.251], [0.46, 2.912, 16.55], [7.332, 8.466, 20.244], [3.766, 2.815, 14.333], [0.032, 8.51, 20.273], [0.552, 5.058, 16.9], [3.289, 8.022, 17.792], [10.175, 3.098, 19.994], [4.978, 10.281, 12.552], [1.819, 0.638, 21.956], [5.65, 4.929, 18.241], [4.567, 4.047, 16.099], [7.234, 0.659, 20.102]]}, "run_times": ["melt and quench of 2 cells with the learned potential PET-MAD, 64 runs (177 atoms): 2,506 to 5,642 s each on 4 vCPUs (AMD EPYC, Intel Xeon).", "r²SCAN relaxation in VASP, 128 runs (177 atoms): 2,319 to 20,330 s each on 16 vCPUs (AMD EPYC, Intel Xeon).", "HSE06 single point in VASP, 4 runs (177 atoms): 1,984 to 5,320 s each on 16 vCPUs (AMD EPYC)."]}